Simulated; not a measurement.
{"formula": "SrTiO3", "space_group": "Imma", "property": "point defect", "of": {"defect": "Li on Sr's site"}, "method": {"name": "HSE06 supercell at one k-point, with the atoms held where r²SCAN left them after a search in PBEsol, and corrected for its size", "program": "VASP 6.6.1, with our DFT code for the band gap and the permittivities, and pydefect 0.10.1 for the correction"}, "notes": ["Charges from +1 to −1 were calculated, in a supercell of 60 atoms whose images lie 9.6 Å apart. There, at one mean-value k-point, away from Γ, VASP relaxed nine defect structures with PBEsol, and then, with r²SCAN, the best at each charge that the defect held. A relaxation stops, often at its first step in the second functional, once it is predicted to gain under 4 meV more in the first or 8 meV in the second, and that gain is counted. One that runs out of steps may have up to 50 meV left. The size correction (after Kumagai and Oba) uses a static permittivity taken as over 200. In our DFT code's perturbation theory with r²SCAN a polar vibration is imaginary, at 91i cm⁻¹, so the crystal has no static permittivity of its own, and that vibration is taken as real and very soft.", "This Li has no valence electron left to give once the defect's charge is −1, so at +1 the further holes are on the host's atoms. Only the nearest neighbours are listed, so longer bonds may be left out.", "In such a compound of Ti, HSE06's gap may be too wide as well as too narrow, and the levels' depths err with it.", "The remaining notes are on the crystal's structure and ground state.", "The gap in r²SCAN is typically 20 to 30% too narrow, by our tests."], "caution": "Some of these results are doubtful; see the notes after them.", "structure": {"cell": {"a": 5.522, "b": 7.805, "c": 5.53}, "sites": [["Sr", "4e", 0, 0.25, 0.5003], ["Ti", "4a", 0, 0, 0], ["O", "4e", 0, 0.25, 0.0228], ["O", "8g", 0.25, 0.5115, 0.25]], "relaxed_in": "r²SCAN", "starting_structure": "a calculated one from the Open Quantum Materials Database"}, "values": {"host_band_gap_eV": 3.38, "stable_charges": [1, -1], "transition_levels": [{"charges": "+1/-1", "above_valence_band_eV": 0.64, "below_conduction_band_eV": 2.74}]}, "ground_state": {"method": "r²SCAN", "program": "our DFT code", "energy_above_hull_meV_per_atom": 0, "magnetic_order": "none"}, "notes_on_the_results": {"notes": ["By its imaginary polar vibration the perfect crystal would distort at 0 K, and these numbers are for the undistorted form.", "VASP then ran HSE06 on three of the defect's structures and on the perfect cell, with the atoms held. Those are the states that were stable in r²SCAN or might become so, and the hybrid hasn't tested any other charge. The valence-band top is the perfect cell's highest level, moved by r²SCAN's step from its k-point to the true top, and the gap of 3.4 eV is HSE06's by our DFT code.", "As the Fermi level rises through the gap, the defect's charge goes from +1 to −1. (+1/−1) lies 0.64 eV above the valence-band top and 2.74 eV below the conduction-band bottom. It takes more than one electron at once (negative U), and there the charge 0 lies 0.43 eV higher.", "Counting from the valence-band top, the study from r²SCAN's energies, in the same gap, has (+1/−1) at 0.50 eV.", "At a charge of −1, it has 6 O at 2.04 to 2.78 Å, where Sr had 12 O at 2.64 to 2.89 Å (of which 6 O are now 3.11 to 3.59 Å away), and lies 0.9 Å off the site. At a charge of +1, it has 8 O at 1.94 to 3.07 Å, where Sr had 12 O at 2.64 to 2.89 Å (of which 4 O are now 2.98 to 3.63 Å away), and lies 0.7 Å off the site, and one O atom has moved 1.3 Å off its site, and two O have formed a bond of 1.50 Å.", "At a charge of +1, HSE06 leaves a force of 0.9 eV/Å, net of any in the perfect cell, on an atom, so that state might gain up to some tenths of an eV by relaxing.", "The remaining notes are on the crystal's structure and ground state.", "The crystal's relaxation began in space group Pnma with 20 atoms in the primitive cell, and ended within 0.03 Å of the higher symmetry of space group Imma."], "on_the_method": {"known_error": "Only two deep acceptors' levels were checked, which were 0.06 and 0.13 eV deeper than measured."}}, "run_times": {"this_property": ["Our DFT code, r²SCAN single point, 2 runs (10 atoms): 5 s (4×4×4 k-mesh) and 11 s (300 k-points) on 4 vCPUs (Intel Xeon).", "Our DFT code, HSE06 single point with band energies (10 atoms, 4×4×4 k-mesh, bands at 4 k-points): 26 s on 16 vCPUs (Intel Xeon).", "Our DFT code, r²SCAN single point with band energies (10 atoms, 6×6×6 k-mesh, bands at 4 k-points): 8 s on 4 vCPUs (Intel Xeon).", "Our DFT code, r²SCAN DFPT Γ-point phonons, permittivity and Born charges with their ground state (10 atoms, 5×5×5 k-mesh, further k-points of its own for the field's response): 18 s on 16 vCPUs (AMD EPYC).", "pydefect, finite-size charge corrections, 19 runs: 2 to 4 s each on 4 vCPUs, summing to 46 s.", "Its runs, timed or not, include those on the perfect crystal, and the semilocal search for the defect's structures."]}}